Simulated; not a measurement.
{"formula": "La6CoRhIr2", "space_group": "R3", "property": "electric field gradients and quadrupole couplings", "method": {"name": "r²SCAN", "program": "dft", "known_error": "These runs use's own PAW data, which differ from the ground state's."}, "notes": ["The gradients are for atoms at rest. Vzz is the tensor's principal value of largest size. A coupling is the size of eQVzz/h, for the isotope's tabulated quadrupole moment Q (Stone, IAEA, INDC(NDS)-0833, 2021). A site's number counts its element's sites in the structure's order.", "Spin–orbit coupling is left out, which can move the gradients at and beside Ir. In our tests it moved some heavy elements' by next to nothing, and Bi's in Bi₂Se₃ by over half.", "The remaining notes are on the crystal's structure and ground state.", "r²SCAN puts the magnetic metals Cr, Fe and Co too low in energy beside many of their compounds, so one that has been made can seem unstable, most of all where that element is among its competing phases."], "caution": "Some of these results are doubtful; see the notes after them.", "structure": {"cell": {"a": 7.172, "c": 19.555}, "sites": [["La", "9b", 0.0001, 0.671, 0], ["La", "9b", 0.0006, 0.3251, 0.8351], ["Co", "3a", 0, 0, 0.9251], ["Rh", "3a", 0, 0, 0.4203], ["Ir", "3a", 0, 0, 0.084], ["Ir", "3a", 0, 0, 0.5806]], "relaxed_in": "r²SCAN", "starting_structure": "a calculated one from the Alexandria database"}, "values": {"sites": {"La1": {"Vzz_1e21_V_per_m2": 7.58, "asymmetry": 0.99, "isotope": "139La", "quadrupole_coupling_size_MHz": 37.8, "highest_NQR_line_MHz": 7.24}, "La2": {"Vzz_1e21_V_per_m2": 7.23, "asymmetry": 0.73, "isotope": "139La", "quadrupole_coupling_size_MHz": 36.0, "highest_NQR_line_MHz": 7.28}, "Co": {"Vzz_1e21_V_per_m2": -2.42, "asymmetry": 0.0, "isotope": "59Co", "quadrupole_coupling_size_MHz": 24.6, "highest_NQR_line_MHz": 5.27}, "Rh": {"Vzz_1e21_V_per_m2": -6.07, "asymmetry": 0.0}, "Ir1": {"Vzz_1e21_V_per_m2": -15.7, "asymmetry": 0.0, "Vzz_axis": "along c (towards a neighbouring Co)", "isotope": "191Ir", "quadrupole_coupling_size_MHz": 309, "highest_NQR_line_MHz": 155}, "Ir2": {"Vzz_1e21_V_per_m2": -15.0, "asymmetry": 0.0, "Vzz_axis": "along c (towards a neighbouring Rh)", "isotope": "191Ir", "quadrupole_coupling_size_MHz": 295, "highest_NQR_line_MHz": 148}}}, "ground_state": {"method": "r²SCAN", "program": "dft", "energy_above_hull_meV_per_atom": 87, "magnetic_order": "none"}, "notes_on_the_results": {"notes": ["By Löwdin's projections in the DFT code, Ir1's d orbitals hold 8.13 electrons, and dxy + dx²−y² − (dxz + dyz)/2 − dz² is +0.05, with z along the axis of Vzz; Ir2's d orbitals hold 8.13 electrons, and dxy + dx²−y² − (dxz + dyz)/2 − dz² is +0.03, with z along the axis of Vzz. These counts move charge from anions to cations, so they compare only between sites with like neighbours, and to about 0.03 electron. A positive imbalance makes Vzz more positive, but uneven p orbitals, which aren't counted, often outweigh it.", "The gradient at Ir1 and Ir2 is less sure than the known error says.", "At La1, La2, Co and Rh, a coarser mesh of k-points may change the gradient by up to a quarter, or by 0.04 × 10²¹ V/m² where it is small.", "Where the asymmetry is near 1, Vzz's sign and axis say little."]}, "run_times": {"this_property": ["r²SCAN single point with electric field gradients (10 atoms, 12×12×12 k-mesh): 2.7 min on 16 vCPUs (Intel Xeon).", "r²SCAN single point with electric field gradients on a coarser k-mesh as a check (10 atoms, 9×9×9 k-mesh): 3.1 min on 4 vCPUs (Intel Xeon).", "r²SCAN single point (10 atoms, 7×7×7 k-mesh): 27 s on 16 vCPUs (AMD EPYC).", "Together these used 62 vCPU-minutes."]}}